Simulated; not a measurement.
{"formula": "NaNbOCl4", "space_group": "C2", "property": "band gap", "method": {"name": "HSE06, without phonons or spin–orbit coupling, but for the values that name the coupling", "program": "dft", "known_error": "In our tests on 25 oxides of early transition metals to which it gave 2 to 4 eV, HSE06 missed the measured gap, mostly an edge of absorption, by 0.4 eV on average, and was usually too wide."}, "notes": ["HSE06's band edges were sought on its k-mesh, at points where the ground state's bands lie at or near their edges, and where its own levels pointed to a narrower gap. So a place that symmetry doesn't fix is usually taken from those bands, and is only rough.", "Coordinates of k are in the reciprocal axes of the conventional cell."], "structure": {"cell": {"a": 12.46, "b": 3.919, "c": 6.828, "beta": 108.29}, "sites": [["Na", "2a", 0, 0, 0], ["Nb", "2b", 0, 0.547, 0.5], ["O", "2b", 0, 0.9985, 0.5], ["Cl", "4c", 0.1295, 0.4908, 0.3038], ["Cl", "4c", 0.1494, 0.4821, 0.815]], "relaxed_in": "r²SCAN+rVV10", "starting_structure": "a calculated one, made by putting other elements into a structure from the Materials Project or the Crystallography Open Database and relaxing it with the learned potential PET-OMat"}, "values": {"band_gap_eV": 3.54, "gap_type": "indirect", "valence_top_at": "near k = (0, 0.33, 0)", "conduction_bottom_at": "zone-boundary point k = (1, 0, 0)", "least_direct_gap_eV": 3.62, "least_direct_gap_at": "near k = (0.33, 0, 0.03)", "band_gap_with_spin_orbit_eV": 3.53}, "ground_state": {"method": "r²SCAN+rVV10", "program": "dft", "energy_above_hull_meV_per_atom": 18, "band_gap_eV": 2.69, "magnetic_order": "none"}, "notes_on_the_results": {"notes": ["The gap with spin–orbit coupling is HSE06's, less the 0.01 eV that the coupling takes from the gap in r²SCAN on this structure."]}, "run_times": {"this_property": ["HSE06 single point with band energies (7 atoms, 72 k-points, bands at 5 k-points): 16 s on 16 vCPUs (Intel Xeon).", "r²SCAN single point, 2 runs (7 atoms): 7 s (72 k-points) and 29 s (240 k-points) on 4 vCPUs (Intel Xeon).", "r²SCAN single point with band energies, 3 runs (7 atoms, 72 k-points): from 15 s (bands at 15 k-points) to 19 s (bands at 29 k-points) on 4 vCPUs (Intel Xeon), summing to 52 s.", "r²SCAN+SOC single point with band energies (7 atoms, 72 k-points, with a search for the band edges over many further k-points): 15 s on 16 vCPUs (AMD EPYC).", "Together these used 14 vCPU-minutes.", "Of these, the runs added for a study of the band edges with spin–orbit coupling (methods run: r²SCAN, r²SCAN+SOC) used 9.9 vCPU-minutes.", "A calculation may also rest on runs that weren't added for it."]}}